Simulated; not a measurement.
{"formula": "AlVO4", "space_group": "C2/m", "property": "lattice thermal conductivity", "of": {"temperature_K": 300}, "method": {"name": "the phonons' Boltzmann equation with three-phonon, four-phonon and isotope scattering, and wave-like tunnelling between branches, on forces from r²SCAN", "program": "The DFT code, phono3py 4.13 and FourPhonon 1.3, with our own scripts for the force constants", "known_error": "In our test of r²SCAN near 300 K on 44 crystals that are bonded in three dimensions, it lay typically 13% above single crystals' measured values and 50% above polycrystals', and one in ten was off by a factor of 2."}, "notes": ["The crystal is taken as perfectly ordered, and any mixing of its elements on one kind of site, as in a solid solution, would usually lower the conductivity, and greatly if their masses differ widely.", "The conductivity is a mean over directions, for the perfect lattice as it is at 0 K, whether or not that survives to this temperature.", "The force constants were fitted to the forces in 118 randomly displaced supercells, with Born charges found by perturbation theory with r²SCAN.", "The strongest bonds set the cubic forces' share, which says little of a loosely held atom.", "The carriers' medians are weighted by the heat that each mode carries, and that of the free path needn't be the product of the other two. These medians follow whichever modes still carry the heat, so more scattering can raise them.", "Branches are counted from the lowest at each wavevector.", "The phonons' mesh has 910 wavevectors, and a listed mode's share of the heat is that of all its equivalent wavevectors together. The modes nearest Γ also stand for the longer waves that the mesh misses, so their shares, and those of the lowest frequencies, depend on the mesh.", "Tunnelling between branches is in the conductivity, and is left out of the shares of the heat and of the medians.", "The grains' walls are taken to scatter every phonon. The values by axis within one grain have the bulk crystal's tunnelling.", "An element's sites are numbered in the order in which the structure lists them.", "Wavevectors q are in the reciprocal axes of the conventional cell.", "The remaining notes are on the crystal's structure and ground state.", "In our tests on thirteen oxides of pentavalent V, the gap in r²SCAN was from 13% narrower than the measured one to 30% wider, and more often wider."], "caution": "The crystal's structure or ground state is in some doubt; see the notes after the results.", "structure": {"cell": {"a": 11.665, "b": 3.601, "c": 6.372, "beta": 107.87}, "sites": [["Al", "4i", 0.2053, 0, 0.3179], ["V", "4i", 0.1012, 0, 0.7386], ["O", "4i", 0.0515, 0, 0.3465], ["O", "4i", 0.1405, 0, 0.0088], ["O", "4i", 0.2616, 0, 0.6476], ["O", "4i", 0.3667, 0, 0.3027]], "relaxed_in": "r²SCAN", "starting_structure": "a calculated one from the Alexandria database"}, "values": {"conductivity_W_per_m_K": 15, "conductivity_by_axis_W_per_m_K": {"a": 14, "b": 20, "c": 11}, "isotopically_pure_conductivity_W_per_m_K": 15, "conductivity_in_100_nm_grains_W_per_m_K": 8.7, "conductivity_by_axis_within_one_100_nm_grain_W_per_m_K": {"a": 7.8, "b": 12, "c": 5.8}, "frequency_below_which_heat_is_carried_in_100_nm_grains_cm-1": {"50%": 139, "90%": 387}, "percent_of_heat_by_the_lowest_three_branches_in_100_nm_grains": 60, "lattice_thermal_diffusivity_mm2_per_s": 5.6, "isochoric_heat_capacity_MJ_per_m3_K": 2.66, "heat_carriers": {"median_free_path_nm": 57, "median_speed_km_per_s": 4.5, "median_lifetime_ps": 11, "percent_of_heat_capacity_that_carries_half_the_heat": 0.7}, "frequency_below_which_heat_is_carried_cm-1": {"50%": 91, "90%": 312}, "percent_of_heat_by_frequency_cm-1": {"0 to 50": 25, "50 to 100": 30, "100 to 150": 18, "150 to 200": 9, "200 to 250": 5, "250 to 300": 3, "300 to 350": 3, "350 to 400": 2, "400 to 450": 1, "over 450": 4}, "percent_of_heat_by_branch": {"1": 31, "2": 29, "3": 16, "4": 3, "5": 2, "6": 2, "7 to 36": 17}, "modes_that_carry_the_most_heat": [{"branch": 1, "at": "q = (0, 1/13, 0)", "equivalent_wavevectors": 2, "frequency_cm-1": 31, "speed_km_per_s": 4.5, "lifetime_ps": 250, "percent_of_heat": 4.9}, {"branch": 2, "at": "q = (0, 0, 1/7)", "equivalent_wavevectors": 2, "frequency_cm-1": 38, "speed_km_per_s": 4.6, "lifetime_ps": 190, "percent_of_heat": 4.1}, {"branch": 1, "at": "q = (1/5, 0, 0)", "equivalent_wavevectors": 2, "frequency_cm-1": 28, "speed_km_per_s": 4.5, "lifetime_ps": 230, "percent_of_heat": 3.5}, {"branch": 2, "at": "q = (0, 1/13, 0)", "equivalent_wavevectors": 2, "frequency_cm-1": 35, "speed_km_per_s": 5.0, "lifetime_ps": 110, "percent_of_heat": 2.7}, {"branch": 2, "at": "q = (1/5, 0, −1/7)", "equivalent_wavevectors": 2, "frequency_cm-1": 41, "speed_km_per_s": 4.8, "lifetime_ps": 120, "percent_of_heat": 2.7}, {"branch": 3, "at": "q = (1/5, 0, 0)", "equivalent_wavevectors": 2, "frequency_cm-1": 55, "speed_km_per_s": 9.1, "lifetime_ps": 28, "percent_of_heat": 1.7}, {"branch": 1, "at": "q = (1/5, 1/13, 0)", "equivalent_wavevectors": 4, "frequency_cm-1": 45, "speed_km_per_s": 4.8, "lifetime_ps": 47, "percent_of_heat": 1.7}, {"branch": 1, "at": "q = (0, 0, 1/7)", "equivalent_wavevectors": 2, "frequency_cm-1": 34, "speed_km_per_s": 4.3, "lifetime_ps": 88, "percent_of_heat": 1.7}], "heat_capacity_weighted_anharmonic_linewidth_percent_of_frequency": 1.5, "cubic_forces_at_classical_thermal_displacements_percent_of_harmonic": 12, "four_phonon_percent_of_heat_carrying_phonons_scattering": 5, "tunnelling_percent_of_conductivity": 4}, "ground_state": {"method": "r²SCAN", "program": "dft", "energy_above_hull_meV_per_atom": 11, "magnetic_order": "none"}, "notes_on_the_results": {"notes": ["The conductivity would be 6% higher without four-phonon scattering, and 1% lower in the relaxation-time approximation.", "Our own correction for the longest sound waves, which phono3py's mesh samples poorly, gives 14% of the conductivity.", "Tunnelling isn't calculated again for the mean values without four-phonon scattering, with one isotope of each element and in grains, but is held at 0.60 W/(m K).", "By the fitted force constants, the lowest optical mode at Γ is 141 cm⁻¹, moving the atoms mostly along b, with 85% of its kinetic energy on V and 14% on O; and the lowest mode of the waves that double the cell, at q = (0, 0, 1/2), is 94 cm⁻¹, moving the atoms mostly along b, with 48% of its kinetic energy on V, 38% on O (16% on O1 and 11% on O4) and 14% on Al.", "A separate calculation of its harmonic spectrum, by frozen waves, found no imaginary mode at its own wavevectors.", "The remaining notes are on the crystal's structure and ground state.", "The crystal lies 11 meV per atom above another structure of this formula, one from the Materials Project in space group P-1."]}, "run_times": {"this_property": ["Drawing of randomly displaced supercells: 3 s on 4 vCPUs (AMD EPYC).", "r²SCAN single point, 82 runs: from 10 s (36 atoms, 2×2×2 k-mesh) to 27 s (60 atoms, 4 k-points) on 4 vCPUs (AMD EPYC), summing to 22 min.", "r²SCAN single point, 40 runs (60 atoms): from 8 s (8 k-points) to 16 s (2×2×2 k-mesh) on 16 vCPUs (AMD EPYC), summing to 7.6 min.", "r²SCAN DFPT permittivity and Born charges with their ground state (12 atoms, 120 k-points, further k-points of its own for the field's response): 9 s on 16 vCPUs (AMD EPYC).", "phono3py and FourPhonon, phonon Boltzmann transport with three-phonon scattering and randomly sampled four-phonon processes, after a fit of force constants to given forces (12 atoms, 910 three-phonon q-points): 8.8 min on 16 vCPUs (AMD EPYC).", "Together these used 5.9 vCPU-hours."]}}